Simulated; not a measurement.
{"series": "Reduction of Mn(III) with 4 × L, at a net charge of −1, to Mn(II), with no proton", "what_changes": "the ligand L", "about": "These values are gathered from the members' own records, and the series may have further members that aren't given here. A pair of members is compared in the methods that have both. The methods disagree on it if two put it in opposite orders, each by more than any stated margin, and it's otherwise too close to tell if one is within that margin. Signs are counted likewise. A percentage is null where the mean size is within the margin. Agreement between methods doesn't show that they're right.", "quantities": [{"quantity": "standard potential against the hydrogen electrode, in V, with 12 outer waters", "methods_and_checks": ["Single points in def2-TZVPD and SMD water, with any CCSD(T) in a local approximation (DLPNO) and near its basis limit, on B3LYP-D4's structures and vibrations of the lowest forms that a learned potential proposed, at 25 °C. Any CCSD(T) has ωB97M-V's outer waters. All methods share their arrangements, which scatter by about 6 kJ/mol a solute, so small differences between members may be chance. Against 76 potentials that were measured, or follow from measured constants, ωB97M-V's values with 12 outer waters were 0.20 V off on average (34% of their mean size), with a mean error of +0.12. The other methods' average misses were: PBE0-D3(BJ) 0.19, r²SCAN-D4 0.31, CCSD(T) 0.08 (on 12). Between like-charged cases that differ only in the ion or the ligand, the 104 changes were off by 35% of their measured mean size, and 96% of the 83 of 0.2 V or more had the right sign. Within one oxidation state, the 46 changes were off by 14% of their measured mean size, and 100% of the 35 of 0.2 V or more had the right sign. The check of ωB97M-V, whose marks were 0.3 V, 50% and 85%, was passed."], "members": [{"member": "chloride", "note": "[MnCl₄(H₂O)₂]⁻ + e⁻ ⇌ [MnCl₄]²⁻ + 2 H₂O.", "ωB97M-V": 1.4, "PBE0-D3(BJ)": 1.44, "r²SCAN-D4": 0.84}, {"member": "fluoride", "note": "[MnF₄(H₂O)₂]⁻ + e⁻ ⇌ [MnF₄(H₂O)₂]²⁻.", "ωB97M-V": 0.52, "PBE0-D3(BJ)": 0.49, "r²SCAN-D4": -0.04}], "agreement": {"margin": 0.05, "all methods": {"on_each_member's_sign": {"agree": 1, "disagree": 0, "too_close_to_tell": 1}, "on_each_pair's_order": {"agree": 1, "disagree": 0}}, "PBE0-D3(BJ) against ωB97M-V": {"on_each_member's_sign": {"agree": 2, "disagree": 0}, "on_each_pair's_order": {"agree": 1, "disagree": 0}, "mean_difference": 0.005, "mean_absolute_difference_as_percent_of_the_mean_size": 3.6, "mean_absolute_difference_in_changes_between_members_as_percent_of_their_mean_size": 8.0}, "r²SCAN-D4 against ωB97M-V": {"on_each_member's_sign": {"agree": 1, "disagree": 0, "too_close_to_tell": 1}, "on_each_pair's_order": {"agree": 1, "disagree": 0}, "mean_difference": -0.56, "mean_absolute_difference_as_percent_of_the_mean_size": 58.3, "mean_absolute_difference_in_changes_between_members_as_percent_of_their_mean_size": 0.0}}}, {"quantity": "standard potential against the hydrogen electrode, in V, with no outer waters", "methods_and_checks": ["Single points in def2-TZVPD and SMD water, with any CCSD(T) in a local approximation (DLPNO) and near its basis limit, on B3LYP-D4's structures and vibrations of the lowest forms that a learned potential proposed, at 25 °C. Each species' form was chosen by ωB97M-V, allowing for outer waters, and so needn't be its lowest without them, or in another method. Against 76 potentials that were measured, or follow from measured constants, ωB97M-V's values with no outer waters were 0.47 V off on average (83% of their mean size), with a mean error of +0.43. The other methods' average misses were: PBE0-D3(BJ) 0.36, r²SCAN-D4 0.27, LC-ωPBE-D3(BJ) 0.44, CCSD(T) 0.29 (on 12). Between like-charged cases that differ only in the ion or the ligand, the 104 changes were off by 29% of their measured mean size, and 99% of the 83 of 0.2 V or more had the right sign. Within one oxidation state, the 46 changes were off by 18% of their measured mean size, and 100% of the 35 of 0.2 V or more had the right sign. The check of ωB97M-V, whose marks were 0.3 V, 50% and 85%, was missed."], "members": [{"member": "chloride", "note": "[MnCl₄(H₂O)₂]⁻ + e⁻ ⇌ [MnCl₄]²⁻ + 2 H₂O.", "ωB97M-V": 1.59, "PBE0-D3(BJ)": 1.3, "r²SCAN-D4": 0.8, "LC-ωPBE-D3(BJ)": 1.49}, {"member": "fluoride", "note": "[MnF₄(H₂O)₂]⁻ + e⁻ ⇌ [MnF₄]²⁻ + 2 H₂O.", "ωB97M-V": 0.13, "PBE0-D3(BJ)": -0.05, "r²SCAN-D4": -0.67, "LC-ωPBE-D3(BJ)": 0.07}], "agreement": {"margin": 0.05, "all methods": {"on_each_member's_sign": {"agree": 1, "disagree": 1}, "on_each_pair's_order": {"agree": 1, "disagree": 0}}, "PBE0-D3(BJ) against ωB97M-V": {"on_each_member's_sign": {"agree": 1, "disagree": 0, "too_close_to_tell": 1}, "on_each_pair's_order": {"agree": 1, "disagree": 0}, "mean_difference": -0.235, "mean_absolute_difference_as_percent_of_the_mean_size": 27.3, "mean_absolute_difference_in_changes_between_members_as_percent_of_their_mean_size": 7.5}, "r²SCAN-D4 against ωB97M-V": {"on_each_member's_sign": {"agree": 1, "disagree": 1}, "on_each_pair's_order": {"agree": 1, "disagree": 0}, "mean_difference": -0.795, "mean_absolute_difference_as_percent_of_the_mean_size": 92.4, "mean_absolute_difference_in_changes_between_members_as_percent_of_their_mean_size": 0.7}, "LC-ωPBE-D3(BJ) against ωB97M-V": {"on_each_member's_sign": {"agree": 2, "disagree": 0}, "on_each_pair's_order": {"agree": 1, "disagree": 0}, "mean_difference": -0.08, "mean_absolute_difference_as_percent_of_the_mean_size": 9.3, "mean_absolute_difference_in_changes_between_members_as_percent_of_their_mean_size": 2.7}}}]}